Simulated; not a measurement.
{"formula": "Mg3Pd", "space_group": "P6_3cm", "property": "Bader charges", "method": {"name": "r²SCAN, with Bader's analysis of the density", "program": "our DFT code", "known_error": "In our tests on over 100 crystals, our DFT code's and VASP's mean charges of an element differed by 0.01 e in the median, and by about 0.3 e at most, in perchlorates, where our DFT code's match a calculation with all the electrons."}, "notes": ["A Bader charge is not an oxidation state: in a salt it's usually smaller, and in an alloy it also counts how the atoms share the space.", "Our own script averages the atoms' charges, and gives any maximum of the density on a bond between two like atoms of a non-metal or metalloid to those atoms.", "Electrons between the atoms, as in an electride, count as an atom's unless the density has a maximum there."], "structure": {"cell": {"a": 7.957, "c": 8.398}, "sites": [["Mg", "2a", 0, 0, 0], ["Mg", "4b", "1/3", "2/3", 0.1222], ["Mg", "6c", 0.2795, 0, 0.243], ["Mg", "6c", 0.3771, 0, 0.9003], ["Pd", "6c", 0.3279, 0, 0.5721]], "relaxed_in": "r²SCAN", "starting_structure": "a measured one from the Crystallography Open Database"}, "values": {"mean_charges_e": {"Mg": 1.41, "Pd": -4.23}, "mean_basin_volumes_Å3": {"Mg": 8.0, "Pd": 52.8}}, "ground_state": {"method": "r²SCAN", "program": "our DFT code", "energy_above_hull_meV_per_atom": 3, "magnetic_order": "none"}, "run_times": {"this_property": ["Our DFT code, r²SCAN single point with Bader charges (24 atoms, 294 k-points): 27 s on 16 vCPUs (AMD EPYC)."]}}